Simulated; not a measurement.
{"formula": "CsErZnSe3", "space_group": "Cmcm", "property": "point defect", "of": {"defect": "Al on Zn's site"}, "method": {"name": "r²SCAN+rVV10 supercell at one k-point, searched from several starting structures in PBEsol, corrected for its size, and set against HSE06's band edges", "program": "VASP 6.6.1, with our DFT code for the band edges and the permittivity, and pydefect 0.10.1 for the correction"}, "notes": ["Charges from +1 to −1 were calculated, in a supercell of 48 atoms whose images lie 10.0 Å apart. There, at one mean-value k-point, away from Γ, VASP relaxed twelve defect structures with PBEsol, and then, with r²SCAN+rVV10, the best at each charge that the defect held. A relaxation stops, often at its first step in the second functional, once it is predicted to gain under 4 meV more in the first or 8 meV in the second, and that gain is counted. One that runs out of steps may have up to 50 meV left. The size correction (after Kumagai and Oba) uses a static permittivity of 6.7 to 12.3 by axis.", "The remaining notes are on the crystal's structure and ground state.", "Er is calculated as trivalent, with its 4f electrons held in the core, so their moment and levels are left out. Its PAW file is pslibrary's, regenerated with an added f projector that was set by agreement with VASP.", "The gap in r²SCAN+rVV10 is usually too narrow, but the 4f levels that are left out, above all Pr's and Tb's, can really lie inside a wide gap, and make the real one narrower still."], "caution": "Some of these results are doubtful; see the notes after them.", "structure": {"cell": {"a": 4.092, "b": 15.799, "c": 10.8}, "sites": [["Cs", "4c", 0, 0.2587, 0.25], ["Er", "4a", 0, 0, 0], ["Zn", "4c", 0, 0.5407, 0.25], ["Se", "4c", 0, 0.946, 0.25], ["Se", "8f", 0, 0.3817, 0.5564]], "relaxed_in": "r²SCAN+rVV10", "starting_structure": "a measured one from the Crystallography Open Database"}, "values": {"host_band_gap_eV": 3.05, "stable_charges": [1, -1], "further_charges_may_be_stable": true, "transition_levels": [{"charges": "+1/-1", "above_valence_band_eV": 2.8, "below_conduction_band_eV": 0.25}], "formation_energy_with_fermi_level_at_valence_band_top_eV": {"+1": -1.49, "-1": 4.1}, "formation_energy_with_fermi_level_in_mid_gap_eV": 0.03, "growth_for_these_energies": {"favours_the_defect": "most", "chemical_potentials_from_elements_at_0_K_eV": {"Al": -0.23, "Zn": 0.0}, "in_equilibrium_with": ["elemental Zn", "solid CsAlSe₂ from OQMD", "solid CsEr₃Se₅ from the Materials Project"]}}, "ground_state": {"method": "r²SCAN+rVV10", "program": "our DFT code", "energy_above_hull_meV_per_atom": 0, "magnetic_order_without_4f_moments": "none"}, "notes_on_the_results": {"notes": ["Aligned by the mean electrostatic potential, HSE06's valence-band top lies 0.29 eV below r²SCAN+rVV10's, and its conduction-band bottom 0.19 eV above r²SCAN+rVV10's, whose gap is 2.57 eV with the supercell's settings. The 4f electrons of Er are held in the core, so any band edge, level or trapping that they would bring is left out. Unless it is said below, a deep level stays put while those edges move, so its depth changes by that edge's shift.", "The level (+1/−1) is where those two charges cross, but the charge 0 may be stable between them, since the search for a trapped electron found only one that has at most a quarter of its orbital on any one atom, and whose depth this method can't give. The charge of −1 may not be stable at all, since the state at a charge of 0 may lie lower.", "At a charge of +1, it has 4 Se at 2.36 to 2.44 Å, where Zn had 4 Se at 2.42 to 2.54 Å. At a charge of −1, it has 3 Se at 2.39 to 2.49 Å and 1 Zn at 2.47 Å, where Zn had 4 Se at 2.42 to 2.54 Å (of which 1 Se is now 3.20 Å away), and lies 0.8 Å off the site, and one Zn atom has moved 1.2 Å towards the defect's site.", "These further numbers aren't settled. At a charge of 0 the search for a trapped electron found one that is bound by 0.22 eV, but only 17% of it lies on its leading atom. The distortion that traps the electron costs 1.22 eV, so that its light would peak at 1.61 eV.", "With the Fermi level less than 1.49 eV above the valence-band top its energy is below zero, so it would form until it had pushed the Fermi level back.", "Only the nearest neighbours are listed, so longer bonds may be left out. HSE06 often makes so wide a gap too narrow, by a few tenths of an eV or, in the widest, by over 2 eV, so levels may lie further from one edge or both than is given, and one just inside the true gap may be missed. The edges' error also passes into the formation energies of charged states, and of those with a shallow or localised carrier."], "on_the_method": {"known_error": "Twenty donors' levels were 0.15 eV from measured ones on average, but the seven deeper than 0.1 eV were 0.4 off and the worst 1.4; formation energies were 0.5 eV off for Schottky and Frenkel pairs, nearly all in halides, and a like calculation of neutral oxygen vacancies was 0.8 eV off."}}, "run_times": {"this_property": ["Our DFT code, r²SCAN single point, 2 runs (12 atoms): 16 s (48 k-points) and 25 s (120 k-points) on 4 vCPUs (Intel Xeon).", "Our DFT code, r²SCAN single point with band energies (12 atoms, 48 k-points, bands at 49 k-points): 9 s on 16 vCPUs (AMD EPYC).", "Our DFT code, r²SCAN single point with band energies (12 atoms, 48 k-points, bands at 8 k-points): 17 s on 4 vCPUs (Intel Xeon).", "Our DFT code, HSE06 single point with band energies (12 atoms, 48 k-points, bands at 1 k-point): 5.4 min on 16 vCPUs (Intel Xeon).", "Our DFT code, r²SCAN single point with band energies (12 atoms, 81 k-points, bands at 4 k-points): 59 s on 4 vCPUs (Intel Xeon).", "Our DFT code, r²SCAN DFPT Γ-point phonons, permittivity and Born charges with their ground state (12 atoms, 81 k-points, 768-point k-mesh for the field's response in a reduced basis): 32 min on 16 vCPUs (Intel Xeon).", "pydefect, finite-size charge corrections, 14 runs: 1 to 3 s each on 4 vCPUs (AMD EPYC), summing to 29 s.", "Its runs, timed or not, include those on the perfect crystal, and any on an element, but not those behind its hull of competing phases."]}}